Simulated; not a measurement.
{"material": "amorphous SiO₂/largely crystalline HfO₂ with an oxide layer of 75% Zr and 25% Pm", "family": "dipole layers between amorphous silica and largely crystalline hafnia", "design": {"dopant": "Zr", "codopant": "Pm", "share": 25}, "added_cations_1e14_per_cm2": {"Pm": 1.81, "Zr": 5.44}, "method": "Learned potentials made this structure. NEP89 quenched the two films, and PET-MAD relaxed them, and then, with every mass set to 25 u, melted the middle of the stack at 5000 K, held it at 3200 K for 4.5 ps, cooled it to 1400 K in 9 ps and then to 100 K, and relaxed it. r²SCAN in our DFT code at 500 eV (PAW, Γ point, dipole correction) then relaxed it for up to 12 steps, towards 0.12 eV/Å. Atoms tagged 0 stayed where the potentials put them, and those tagged 2 moved as one body. The undoped stacks' and crystalline oxides' values were calculated beforehand in our DFT code, with the same PAW files. A threshold shift is the vacuum step of a blank, which is the same stack with a layer of HfO₂, less this stack's. The learned potential is poor for open 4f shells, so it melted La in place of Pm, and only the DFT relaxation tells the two apart. There Pm is trivalent, with its 4f electrons held in the core, so their levels are left out of the gap.", "check_against_measurements": "This method missed its check: for six elements, differences between mean shifts were 0.32 V off, where 0.25 was allowed and predicting no change gives 0.44. That supports a large change's direction, and not its size. The other quantities are unchecked. No measured shift was compared for Pm. No measured shift was compared for Zr.", "limits": "There is no silicon channel, gate metal or fixed charge, and the layer was put at the interface by hand. The potentials have no explicit long-range electrostatics. PET-MAD's energies favour large dipoles more than r²SCAN's do, so it probably exaggerates differences between layers. The slab's free faces can set its gap. The melt's height is fixed by an assumed volume for each oxide, which the added thickness mostly repeats.", "note": "This is one small glass. Its step scatters from glass to glass by 0.6 to 1.2 V, depending on the layer, so only the mean of many is a prediction. A state's shares are as our DFT code divides it among the atoms, and another division would give other shares.", "caution": "Some of these results are doubtful; see the notes after them.", "zero_of_the_shifts": "The blank only adds HfO₂ to HfO₂, which should shift nothing, yet its vacuum step lies 0.26 ± 0.05 V from that of the stack with no layer, for an unknown cause. So the zero of these shifts is unsure by about that much, and those from the blank were mostly more negative than the measured ones. This layer's mean shift is negative from the blank and positive from the stack with no layer, so the calculation doesn't show which way it moves a threshold.", "threshold_shift_of_all_cells_V": {"mean": -0.224, "standard_error": 0.069, "cells": 126, "mean_from_the_stack_with_no_layer": 0.037}, "r2SCAN": {"vacuum_step_hafnia_less_silica_eV": -0.745, "slab_gap_eV": 4.157, "highest_filled_state_shares": {"O": 0.95, "Si": 0.0, "Hf": 0.05, "Zr": 0.0, "Pm": 0.0}, "lowest_empty_state_shares": {"O": 0.38, "Si": 0.01, "Hf": 0.12, "Zr": 0.48, "Pm": 0.01}, "threshold_shift_V": -0.224, "largest_force_left_eV_per_angstrom": 0.115, "dopants": {"Pm": {"effective_coordination_number": 5.13, "oxygen_bond_angstrom": 2.381, "share_of_its_oxygens_on_Si": 0.5, "share_of_its_oxygens_on_Hf": 0.3}, "Zr": {"effective_coordination_number": 5.1, "oxygen_bond_angstrom": 2.078, "share_of_its_oxygens_on_Si": 0.26, "share_of_its_oxygens_on_Hf": 0.52}}, "Si_O_Si_bridges": 44, "oxygens_on_one_Si": 8, "O_O_bonds": 0}, "structure_from_the_learned_potentials": {"cell_angstrom": [10.5, 10.5, 30.0], "elements": "O O O Si O O Si O O Si Si Si O O Si Si O Si O Si O Si Si Si O O Si O Si O O O Si Si O O Si O O Si O O Si O O O O O O O O O O Si O Si Si O O Si O O O O O O O O Si O O O O Hf Hf O O O O O O O O Hf Hf O O Hf O O O Hf O O O O Hf Hf O O O O Hf O Hf O O O Hf O Hf Hf O O O O O Hf Hf Hf O O O Hf Hf O O Hf O Hf O O O Hf O Hf O O O O Hf O Hf O O O Zr Pm O O O O Zr O O O Zr Zr O Zr O Zr O O O O Pm", "tags": "01101111001111000100001000001101110101111011110100001100111001111000101021211221222121121211111111222211122221221211122112212211122222112112221111111111111111111111111", "positions_angstrom": [[9.99, 1.163, 5.67], [6.657, 1.206, 11.05], [1.29, 5.765, 16.765], [6.334, 0.602, 7.46], [10.14, 8.268, 9.657], [7.413, 5.112, 12.626], [7.111, 3.636, 11.986], [0.22, 8.895, 12.12], [8.33, 4.993, 8.163], [7.31, 4.896, 9.427], [0.071, 1.883, 9.637], [4.337, 8.615, 10.134], [8.293, 9.592, 10.998], [0.355, 3.013, 10.781], [10.016, 8.405, 8.051], [2.273, 7.023, 7.28], [2.165, 5.665, 6.382], [7.395, 6.526, 11.858], [5.89, 4.426, 8.746], [10.462, 2.546, 6.459], [2.137, 4.033, 8.452], [7.879, 7.685, 6.237], [4.066, 4.22, 11.892], [8.198, 4.75, 6.546], [9.816, 9.944, 7.55], [5.176, 10.099, 6.908], [4.969, 8.501, 7.13], [7.59, 0.715, 6.442], [7.94, 2.533, 14.388], [7.055, 6.257, 10.278], [8.616, 7.689, 7.674], [2.224, 0.167, 12.428], [1.122, 4.044, 11.776], [9.52, 8.524, 11.14], [2.608, 6.528, 8.805], [7.706, 3.738, 10.475], [9.007, 10.452, 6.225], [2.641, 3.475, 12.319], [3.864, 4.62, 10.343], [7.789, 0.405, 10.191], [5.314, 9.562, 11.021], [3.49, 7.952, 6.686], [4.603, 7.072, 12.504], [8.816, 7.252, 11.882], [9.108, 1.279, 9.953], [5.044, 0.684, 13.121], [8.546, 9.016, 5.473], [8.053, 2.597, 12.778], [6.987, 0.029, 8.825], [0.841, 7.789, 7.329], [8.214, 6.169, 5.703], [1.482, 3.083, 6.099], [4.178, 7.238, 10.956], [5.208, 0.627, 11.52], [6.249, 7.796, 6.392], [5.566, 3.624, 7.347], [2.529, 5.135, 9.593], [6.224, 7.379, 12.647], [1.297, 0.849, 9.903], [2.477, 4.132, 6.867], [10.492, 2.224, 8.042], [5.47, 3.402, 12.026], [3.893, 1.224, 10.737], [2.891, 9.37, 10.138], [4.233, 5.535, 12.856], [5.664, 2.043, 7.66], [4.088, 3.887, 6.719], [4.992, 8.235, 8.719], [2.51, 0.324, 10.825], [6.736, 4.058, 6.299], [1.442, 5.301, 10.783], [9.41, 3.754, 6.116], [3.603, 0.357, 22.513], [8.834, 0.532, 20.417], [2.19, 5.613, 22.998], [1.539, 3.295, 15.252], [2.292, 9.047, 20.868], [8.811, 2.115, 24.477], [8.813, 9.111, 24.479], [2.395, 5.69, 20.837], [1.075, 0.364, 22.713], [6.326, 3.865, 22.713], [0.753, 9.114, 24.525], [4.884, 6.126, 17.235], [10.107, 0.363, 24.105], [9.193, 5.738, 16.125], [9.942, 9.194, 20.409], [2.191, 9.113, 22.998], [7.883, 7.76, 18.704], [8.812, 5.615, 24.48], [1.972, 9.614, 15.086], [6.82, 4.02, 20.203], [5.135, 3.026, 19.478], [10.385, 1.291, 17.04], [7.731, 5.724, 20.914], [7.895, 9.253, 16.171], [3.985, 7.049, 20.34], [8.508, 0.716, 16.819], [8.854, 7.358, 22.52], [3.561, 9.111, 24.471], [8.855, 0.359, 22.522], [0.752, 2.114, 24.526], [0.983, 8.868, 19.228], [4.836, 8.974, 20.658], [1.502, 5.654, 18.74], [6.327, 0.366, 22.712], [3.602, 3.861, 22.515], [1.074, 3.863, 22.71], [4.854, 7.363, 24.1], [5.273, 7.487, 18.702], [7.443, 9.114, 23.005], [2.189, 2.114, 22.997], [7.503, 9.114, 20.886], [6.0, 2.114, 24.526], [3.587, 5.344, 18.668], [1.571, 3.709, 19.127], [7.578, 2.167, 20.835], [4.854, 0.362, 24.098], [10.107, 3.863, 24.104], [1.265, 1.833, 18.367], [2.803, 1.995, 20.739], [1.076, 7.363, 22.712], [6.328, 7.365, 22.714], [3.51, 3.912, 20.311], [4.854, 3.863, 24.099], [6.001, 5.613, 24.527], [7.623, 4.457, 18.516], [6.291, 9.189, 19.257], [10.491, 6.754, 19.54], [7.441, 2.115, 23.004], [3.56, 2.112, 24.468], [3.561, 5.615, 24.47], [0.754, 5.612, 24.524], [10.107, 7.363, 24.104], [2.109, 0.011, 18.799], [8.83, 7.369, 20.451], [3.604, 7.359, 22.513], [5.085, 5.352, 20.709], [2.432, 7.559, 18.664], [8.852, 3.862, 22.522], [7.442, 5.614, 23.006], [6.001, 9.116, 24.526], [3.556, 0.112, 20.339], [3.066, 2.074, 17.303], [7.91, 0.957, 14.823], [0.111, 8.42, 17.32], [1.819, 8.777, 13.296], [2.837, 1.504, 14.831], [0.277, 4.538, 13.032], [7.23, 2.182, 17.192], [9.125, 3.324, 15.241], [7.908, 0.011, 18.665], [7.469, 4.364, 16.486], [10.402, 1.414, 19.801], [6.768, 6.421, 16.49], [5.329, 4.147, 16.906], [0.296, 4.731, 15.032], [1.847, 7.736, 16.201], [3.79, 7.274, 16.111], [5.099, 2.101, 17.496], [1.171, 7.108, 14.449], [8.617, 7.533, 16.894], [3.829, 8.194, 13.353], [5.058, 0.325, 18.889], [4.932, 0.761, 15.892], [6.666, 3.401, 14.832], [5.978, 9.789, 14.619]]}, "structure_after_r2SCAN": {"cell_angstrom": [10.5, 10.5, 30.0], "elements": "O O O Si O O Si O O Si Si Si O O Si Si O Si O Si O Si Si Si O O Si O Si O O O Si Si O O Si O O Si O O Si O O O O O O O O O O Si O Si Si O O Si O O O O O O O O Si O O O O Hf Hf O O O O O O O O Hf Hf O O Hf O O O Hf O O O O Hf Hf O O O O Hf O Hf O O O Hf O Hf Hf O O O O O Hf Hf Hf O O O Hf Hf O O Hf O Hf O O O Hf O Hf O O O O Hf O Hf O O O Zr Pm O O O O Zr O O O Zr Zr O Zr O Zr O O O O Pm", "tags": "01101111001111000100001000001101110101111011110100001100111001111000101021211221222121121211111111222211122221221211122112212211122222112112221111111111111111111111111", "positions_angstrom": [[9.99, 1.163, 5.67], [6.606, 1.183, 11.016], [1.141, 5.28, 16.51], [6.334, 0.602, 7.46], [10.116, 8.262, 9.659], [7.47, 5.02, 12.63], [7.149, 3.555, 11.953], [0.167, 8.937, 12.119], [8.33, 4.993, 8.163], [7.31, 4.896, 9.427], [0.067, 1.814, 9.617], [4.343, 8.564, 10.147], [8.244, 9.567, 11.006], [0.407, 2.946, 10.724], [10.016, 8.405, 8.051], [2.273, 7.023, 7.28], [2.165, 5.665, 6.382], [7.436, 6.445, 11.881], [5.89, 4.426, 8.746], [10.462, 2.546, 6.459], [2.137, 4.033, 8.452], [7.879, 7.685, 6.237], [4.092, 4.165, 11.851], [8.198, 4.75, 6.546], [9.816, 9.944, 7.55], [5.176, 10.099, 6.908], [4.969, 8.501, 7.13], [7.59, 0.715, 6.442], [7.87, 2.107, 14.206], [7.054, 6.232, 10.306], [8.616, 7.689, 7.674], [2.248, 0.069, 12.413], [1.16, 3.95, 11.746], [9.489, 8.521, 11.141], [2.608, 6.528, 8.805], [7.735, 3.722, 10.44], [9.007, 10.452, 6.225], [2.679, 3.41, 12.252], [3.872, 4.622, 10.319], [7.768, 0.389, 10.196], [5.302, 9.524, 11.039], [3.49, 7.952, 6.686], [4.631, 6.99, 12.511], [8.825, 7.226, 11.892], [9.095, 1.246, 9.945], [4.966, 0.659, 13.072], [8.546, 9.016, 5.473], [8.11, 2.452, 12.643], [6.987, 0.029, 8.825], [0.841, 7.789, 7.329], [8.214, 6.169, 5.703], [1.482, 3.083, 6.099], [4.22, 7.181, 10.963], [5.155, 0.609, 11.482], [6.249, 7.796, 6.392], [5.566, 3.624, 7.347], [2.524, 5.13, 9.595], [6.258, 7.293, 12.678], [1.251, 0.727, 9.884], [2.477, 4.132, 6.867], [10.492, 2.224, 8.042], [5.503, 3.365, 11.946], [3.848, 1.158, 10.658], [2.875, 9.272, 10.15], [4.259, 5.458, 12.847], [5.664, 2.043, 7.66], [4.088, 3.887, 6.719], [4.992, 8.235, 8.719], [2.482, 0.239, 10.808], [6.736, 4.058, 6.299], [1.44, 5.261, 10.798], [9.41, 3.754, 6.116], [3.43, -0.236, 22.298], [8.682, -0.051, 20.197], [2.018, 5.021, 22.783], [1.435, 2.667, 15.121], [2.119, 8.46, 20.658], [8.639, 1.522, 24.263], [8.641, 8.518, 24.264], [2.213, 5.11, 20.612], [0.903, -0.229, 22.498], [6.154, 3.272, 22.498], [0.581, 8.522, 24.31], [4.718, 5.542, 17.04], [9.934, -0.23, 23.89], [9.036, 5.204, 15.99], [9.761, 8.604, 20.217], [2.019, 8.521, 22.784], [7.732, 7.205, 18.474], [8.64, 5.022, 24.265], [1.942, 9.337, 15.016], [6.657, 3.428, 20.039], [4.975, 2.451, 19.316], [10.229, 0.698, 16.875], [7.555, 5.147, 20.706], [7.694, 8.743, 15.874], [3.811, 6.469, 20.137], [8.363, 0.157, 16.594], [8.682, 6.765, 22.306], [3.389, 8.518, 24.256], [8.682, -0.234, 22.307], [0.58, 1.522, 24.311], [0.799, 8.295, 19.038], [4.663, 8.386, 20.443], [1.334, 5.095, 18.506], [6.155, -0.227, 22.498], [3.429, 3.268, 22.3], [0.901, 3.271, 22.495], [4.682, 6.771, 23.885], [5.109, 6.894, 18.506], [7.27, 8.522, 22.791], [2.017, 1.522, 22.783], [7.322, 8.523, 20.666], [5.828, 1.521, 24.312], [3.406, 4.764, 18.451], [1.397, 3.142, 18.871], [7.41, 1.564, 20.629], [4.682, -0.23, 23.884], [9.934, 3.27, 23.889], [1.131, 1.241, 18.166], [2.62, 1.406, 20.498], [0.904, 6.77, 22.497], [6.155, 6.772, 22.5], [3.325, 3.334, 20.092], [4.682, 3.27, 23.884], [5.829, 5.02, 24.312], [7.522, 3.818, 18.372], [6.124, 8.603, 19.045], [10.328, 6.181, 19.338], [7.269, 1.522, 22.79], [3.387, 1.519, 24.254], [3.389, 5.022, 24.255], [0.582, 5.02, 24.31], [9.934, 6.77, 23.889], [1.964, -0.594, 18.579], [8.654, 6.784, 20.23], [3.431, 6.766, 22.299], [4.903, 4.775, 20.502], [2.259, 6.992, 18.458], [8.679, 3.269, 22.307], [7.27, 5.022, 22.792], [5.829, 8.523, 24.311], [3.388, -0.478, 20.127], [2.969, 1.49, 17.138], [7.83, 0.506, 14.518], [-0.062, 7.886, 17.105], [1.804, 8.595, 13.208], [2.9, 1.004, 14.702], [0.276, 4.31, 13.016], [7.092, 1.606, 16.96], [9.033, 2.758, 15.182], [7.768, -0.563, 18.432], [7.336, 3.831, 16.366], [10.276, 0.805, 19.617], [6.607, 5.858, 16.336], [5.209, 3.57, 16.758], [0.181, 4.077, 14.996], [1.734, 7.3, 16.017], [3.61, 6.668, 15.911], [4.988, 1.512, 17.366], [1.186, 6.942, 14.181], [8.425, 7.007, 16.645], [3.915, 8.141, 13.369], [4.914, -0.243, 18.718], [4.874, 0.204, 15.752], [6.591, 2.969, 14.632], [5.984, 9.508, 14.286]]}, "notes_on_the_results": {"known_limit": "Where our DFT code holds a lanthanide's 4f shell in the core, it uses pslibrary's PAW files with an added f projector. That projector was set by agreement with VASP, so a repeat in VASP isn't wholly independent. "}, "run_times": ["melt and quench of 2 cells with the learned potential PET-MAD, 64 runs (167 atoms): 2,367 to 5,759 s each on 4 vCPUs (AMD EPYC, Intel Xeon).", "r²SCAN relaxation in our DFT code, 127 runs (167 atoms): 127 to 958 s each on 16 vCPUs (AMD EPYC, Intel Xeon).", "HSE06 single point in our DFT code, 4 runs (167 atoms): 510 to 1,216 s each on 16 vCPUs (AMD EPYC, Intel Xeon)."]}